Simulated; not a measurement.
{"formula": "Na2CrZrSe4", "space_group": "P2/m", "property": "magnetocrystalline anisotropy and orbital moments", "method": {"name": "r²SCAN with spin–orbit coupling, in the projected form, by second variation, summed by tetrahedra", "program": "dft", "known_error": "On 20 ferromagnetic metals in our tests, given their measured structures and orders, it had the measured easy direction for 16 and the anisotropy constant within a factor of two for 10, but another order can reverse its sign. r²SCAN has no unique form for spins that can tilt. On 60 random magnets with small cells, in the DFT code but with smearing, older PAW data and coarser k-meshes, the spin–orbit part in its multicollinear form, which we trust less, differed from the projected form's by a median of 21%, and had the other sign for 6. In the projected form, second variation came within 10% of self-consistent runs for 56 of the 58 of those that had both."}, "notes": ["These values belong to the calculated collinear order, which may well not be the real one, and another order would have others.", "The anisotropy field is 2K/M, the magnetic hardness is √(K/μ₀M²), and the bound on the energy product is for a coercivity as large as that field.", "The anisotropy is for 0 K, and includes the dipolar energy. We haven't tested the orbital moments against measurements.", "An element's sites are numbered as they come in the structure.", "The remaining notes are on the crystal's structure and ground state.", "Without a U, r²SCAN can turn an insulating sulfide or selenide with moments into a metal, as r²SCAN did GaV₄S₈ in our tests, though most such metals had no gap in HSE06 either.", "r²SCAN can give a metal moments that are too large, or that the real one lacks, and can choose the wrong order.", "r²SCAN puts the magnetic metals Cr, Fe and Co too low in energy beside many of their compounds, so this crystal's energy above the hull may be too high."], "caution": "The crystal's structure or ground state is in some doubt; see the notes after the results.", "values": {"anisotropy_constant_MJ_per_m3": 0.041, "anisotropy_energy_meV_per_magnetic_atom": 0.046, "easy_axis": "b", "hard_axis": "[−0.93 0 1]", "direction_is_clear_of_the_k_point_error": true, "anisotropy_field_T": 0.41, "magnetic_hardness_parameter": 0.89, "bound_on_the_energy_product_kJ_per_m3": 13, "spin_magnetisation_T": 0.26, "orbital_moments_μB": {"spins along b": {"Cr": -0.005, "Zr": -0.019, "Se1": 0.002, "Se2": 0.003}, "spins along [1 0 0.86]": {"Cr": -0.005, "Zr": -0.012, "Se1": 0.003, "Se2": 0.003}}}, "structure": {"cell": {"a": 6.679, "b": 3.904, "c": 7.204, "beta": 107.53}, "sites": [["Na", "1a", 0, 0, 0], ["Na", "1e", 0.5, 0.5, 0], ["Cr", "1f", 0, 0.5, 0.5], ["Zr", "1g", 0.5, 0, 0.5], ["Se", "2m", 0.2359, 0, 0.7146], ["Se", "2n", 0.2503, 0.5, 0.2823]], "relaxed_in": "r²SCAN", "starting_structure": "a calculated one from the Alexandria database"}, "ground_state": {"method": "r²SCAN", "program": "dft", "energy_above_hull_meV_per_atom": 28, "magnetic_order": "ferromagnetic", "kind_of_order_is_decided_in_this_method": false}, "notes_on_the_results": {"notes": ["Spin–orbit coupling is added to the collinear state by second variation. In r²SCAN the spin moments within atomic spheres are Cr 3.41, Zr 0.21, Se1 −0.05, Se2 −0.03 μB.", "The easiest direction is b. Spins along [1 0 0.86] cost 0.046 meV per magnetic atom more, and along [−0.93 0 1], the hardest, 0.270. The barrier between the first two is K = 0.041 MJ/m³, to within about 0.005 from the k-points and how they are summed.", "In meV per magnetic atom, the energy along [1 0 0.86] less that along b is made of +0.0079 from spin–orbit coupling in second variation with smearing, +0.0059 from removing the smearing and +0.0325 from the dipolar fields between the atoms (without a sample's shape). Half the change in each element's spin–orbit energy is Na +0.0001, Cr −0.0118, Zr +0.0198, Se −0.0015. That splits what two elements cause together equally between them, and would add up to the first part if second order were exact. The shares leave out what removing the smearing adds, so they are at best a rough guide to which element causes the anisotropy.", "Orbital moments are means over a site's atoms, projected on orthogonalised (Löwdin) atomic orbitals, in second variation, and positive where parallel to the atom's spin.", "The dipolar part is summed over the spin density of the run without spin–orbit coupling. It leaves out each atom's field on itself, taking an atom to be all the points that lie nearest to it. With touching spheres as the atoms, it would be +0.0314 meV per magnetic atom, in place of +0.0325.", "In its projected form, r²SCAN sees the spin density only along the direction that is being tested, so a tilt of the spins away from that direction has no exchange field.", "The finest k-mesh has 2,000 points. The directions' energies are summed on it by tetrahedra, which have no smearing but converge more slowly with the k-mesh. The density, the spin and orbital moments and the elements' shares have a Gaussian smearing of 0.1 eV. The PAW data and the cutoff, of 528 eV, are the defaults of the DFT code.", "The remaining notes are on the crystal's structure and ground state.", "The magnetic order is undecided, since the lowest states are too close to rank with confidence."]}, "run_times": {"this_property": ["r²SCAN single point (8 atoms, 250 k-points, spin-polarised): 2.1 min on 4 vCPUs (Intel Xeon).", "NumPy and SciPy, dipolar sum over the spin density: 10 s on 4 vCPUs (Intel Xeon).", "r²SCAN single point with force-theorem magnetic anisotropy, continued from the converged state (8 atoms, 250 k-points, 2,000-point k-mesh for the non-self-consistent bands, spin-polarised): 17 min on 4 vCPUs (Intel Xeon).", "Together these used 78 vCPU-minutes."]}}